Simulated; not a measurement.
{"formula": "NH4HgCl2", "space_group": "Cm", "property": "relaxed structure and formation energy", "method": {"name": "r²SCAN+rVV10", "program": "dft", "known_error": "On molecular and organic crystals with hydrogen in our tests, none with a Hubbard U, it put 14 formation energies 0.1 eV per atom below their measured enthalpies, and made volumes 5% too small, on average. Its competing phases and elements may have used any of our builds. Put on one zero, their energies agreed within 0.13 meV per atom in nine of ten, but about one magnetic run in fifty ended in another state."}, "notes": ["A learned potential took the relaxation's first steps, and DFT finished it. No distortion of lower symmetry was looked for, except any that an order of spins or orbitals brings, so the crystal may be unstable against one.", "The values with spin–orbit coupling rest on a further run, with no atom moved. All the others leave it out.", "The hull is built from a list of measured and predicted phases of these elements, in the same method. Most of those were relaxed by a learned potential and then loosely by DFT, which in a few left the potential's cell as it was.", "The states at the Fermi level are averaged over about 0.1 eV.", "The formation energy leaves out zero-point energy, which matters with so much hydrogen, and in our tests those of compounds rich in N–H bonds lay 0.06 to 0.19 eV per atom below their measured enthalpies.", "A label such as H1 counts that element's sites, in the structure's order.", "Our list of phases has no other structure of this formula, so none was compared."], "caution": "Some of these results are doubtful; see the notes after them.", "structure": {"cell": {"a": 9.07, "b": 5.18, "c": 6.328, "beta": 110.92}, "sites": [["N", "2a", 0, 0, 0], ["H", "2a", -0.0314, 0, 0.8282], ["H", "2a", 0.9023, 0, 0.0484], ["H", "4b", 0.068, 0.1634, 0.0618], ["Hg", "2a", 0.6063, 0, 0.5569], ["Cl", "2a", 0.1179, 0, 0.5746], ["Cl", "2a", 0.7041, 0, 0.1499]], "relaxed_in": "r²SCAN+rVV10", "before_relaxation": {"source": "a calculated one from the Alexandria database", "space_group": "Cm", "cell": {"a": 8.622, "b": 5.259, "c": 7.367, "beta": 92.49}, "sites": [["N", "2a", 0, 0, 0], ["H", "2a", 0.0052, 0, 0.8598], ["H", "2a", 0.8848, 0, 0.0397], ["H", "4b", 0.0559, 0.1634, 0.0519], ["Hg", "2a", 0.5779, 0, 0.5319], ["Cl", "2a", 0.0689, 0, 0.5621], ["Cl", "2a", 0.6614, 0, 0.1439]]}}, "values": {"formation_energy_eV_per_atom": -0.577, "energy_above_hull_meV_per_atom": 137, "cohesive_energy_eV_per_atom": 2.77, "band_gap_eV": 0.0, "states_at_fermi_level_per_eV_per_atom": 0.05, "unenhanced_sommerfeld_coefficient_mJ_per_K2_per_mol_of_atoms": 0.13, "density_g_per_cm3": 3.46, "volume_Å3_per_atom": 17.36, "magnetic_order": "none", "formation_energy_with_spin_orbit_eV_per_atom": -0.57, "band_gap_with_spin_orbit_eV": 0.0, "states_at_fermi_level_with_spin_orbit_per_eV_per_atom": 0.05, "dimensions_of_bonding": 1, "is_polar": true, "nearest_neighbours_Å": {"N–H": 1.02, "H–Cl": 2.09, "Hg–Cl": 2.59}, "neighbours": {"N": "4 H (1 at 1.02 and 3 at 1.04 Å)", "H1": "1 N at 1.02 Å, facing 1 Cl at 2.44 Å (N–H···Cl 134°)", "H2 and H3": "1 N at 1.04 Å, facing 1 Cl at 2.09 to 2.11 Å (N–H···Cl 174 to 180°)", "Hg": "3 Cl (2 at 2.59 and 1 at 3.01 Å, the nearest two 175° apart) [HgCl₃, flat, with angles of 91 and 175°; 1 more Cl at 3.53 Å]", "Cl1": "1 H at 2.44 Å (bonded to another atom) and 2 Hg at 2.59 Å (Hg–Cl–Hg 175°)", "Cl2": "3 H (2 at 2.09 and 1 at 2.11 Å) (bonded to other atoms) and 1 Hg at 3.01 Å"}, "lowest_mixture_of_other_formulas": [{"formula": "NH4Cl", "space_group": "P-43m", "share_of_atoms": 0.75, "formation_energy_eV_per_atom": -0.706, "structure_is_from": "the Materials Project"}, {"formula": "HgCl", "space_group": "I4/mmm", "share_of_atoms": 0.25, "formation_energy_eV_per_atom": -0.738, "structure_is_from": "the Materials Project"}], "energy_above_that_mixture_meV_per_atom": 137}, "notes_on_the_results": {"notes": ["The crystal's relaxation moved far from the starting structure.", "Through its 3 Cl, Hg shares corners with 2 Hg (Hg–Cl–Hg 175°). That count leaves out N.", "The strongest bonds, judged by their lengths, form chains and separate NH₄ groups, and the shortest contact between those is H–Cl at 2.09 Å. Between atoms other than H it is N–Cl at 3.13 Å.", "The formation energy is relative to N₂ molecules, H₂ molecules, solid Hg and Cl₂ molecules.", "No lower state came from starting with parallel spins."]}, "run_times": {"relaxation_and_ground_state": ["The learned potential PET-MAD, first guess at the structure, which DFT may not use (8 atoms): 15 s on 4 vCPUs (AMD EPYC).", "r²SCAN+rVV10 single point, 4 runs (8 atoms): from 11 s (64 k-points, spin-polarised) to 16 s (144 k-points, spin-polarised, light settings) on 4 vCPUs (Intel Xeon), summing to 57 s.", "r²SCAN+rVV10 relaxation, 3 runs (8 atoms): from 29 s (294 k-points, 10 steps) to 53 s (700 k-points, 10 steps) on 16 vCPUs (Intel Xeon), summing to 1.9 min.", "r²SCAN+rVV10 single point with band energies (8 atoms, 384 k-points, bands at 490 k-points): 13 s on 16 vCPUs (Intel Xeon).", "r²SCAN+rVV10 single point with density of states (8 atoms, 144 k-points, 1,152-point k-mesh for the density of states): 6 s on 16 vCPUs (AMD EPYC).", "r²SCAN+rVV10+SOC single point with density of states (8 atoms, 144 k-points, 1,152-point k-mesh for the density of states): 9 s on 16 vCPUs (AMD EPYC).", "Together these used 43 vCPU-minutes."]}}